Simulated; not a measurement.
{"formula": "CrB", "space_group": "Pnma", "property": "magnetic moments under pressure", "method": {"name": "r²SCAN, from cells of slightly less and more volume with the shape and atoms relaxed, at 0 K", "program": "dft", "known_error": "In our tests of r²SCAN on three strongly magnetic metals, the net moment's fall with pressure was within 12% of the measured one in two of them, but three times too small in YFe₂, and in 29 crystals whose d ln m/d ln V was 1 or more, another meta-GGA found no magnetic order in half, and typically differed by a factor of two in the rest."}, "notes": ["r²SCAN can give V, Cr or Mn moments that are too large, or that the real metal lacks, and may then make it far too soft. In one test, on ten metals in which a third or more of the atoms were of those elements and had at least 1 μB, three bulk moduli were 24 to 43% below the measured ones, and the rest within 18%.", "The remaining notes are on the crystal's structure and ground state.", "r²SCAN puts the magnetic metals Cr, Fe and Co too low in energy beside many of their compounds, so one that has been made can seem unstable, most of all where that element is among its competing phases.", "r²SCAN can give a metal moments that are too large, or that the real one lacks, and can choose the wrong order."], "caution": "The crystal's structure or ground state is in some doubt; see the notes after the results.", "structure": {"cell": {"a": 5.481, "b": 2.928, "c": 4.202}, "sites": [["Cr", "4c", 0.1753, 0.25, 0.1228], ["B", "4c", 0.035, 0.25, 0.6104]], "relaxed_in": "r²SCAN", "starting_structure": "a calculated one from the Alexandria database"}, "values": {"log_moment_slope_with_log_volume": 7.27, "hydrostatic_bulk_modulus_GPa": 204}, "measured": ["Measured on CrB (Cmcm): bulk modulus 269 GPa (powder, X-ray diffraction under hydrostatic compression)."], "ground_state": {"method": "r²SCAN", "program": "dft", "energy_above_hull_meV_per_atom": 32, "magnetic_order": "antiferromagnetic"}, "notes_on_the_results": {"notes": ["With 2% less and more volume (steps of 0.02 in ln V), and the shape and atoms relaxed, in the same magnetic order, the pressure changes by +4.23 and −3.93 GPa, which is a bulk modulus of 204 GPa. Each 1% of volume changes a by 0.38%, b by 0.30% and c by 0.32%.", "The integral of the spin density's size, which is 0.64 μB per atom, changes by −15.77% when squeezed and by +13.30% when stretched, so d ln m/d ln V is 7.27.", "The remaining notes are on the crystal's structure and ground state.", "The crystal lies 32 meV per atom above another structure of this formula, one from the Materials Project in space group I4_1/amd.", "In its magnetic order, a distortion strains the crystal by up to 0.3%, which is averaged out in the structure that is given."]}, "run_times": {"this_property": ["r²SCAN relaxation in a fixed cell, 9 runs (16 atoms, 672 k-points, spin-polarised): from 21 s (2 steps) to 52 s (4 steps) on 16 vCPUs (AMD EPYC), summing to 5.4 min."]}}